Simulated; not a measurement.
{"formula": "K2SrVB5O12", "space_group": "P2_1", "property": "band gap", "method": {"name": "HSE06, without phonons or spin–orbit coupling, but for the values that name the coupling", "program": "dft"}, "notes": ["Coordinates of k are in the reciprocal axes of the conventional cell."], "structure": {"cell": {"a": 6.633, "b": 8.405, "c": 9.981, "beta": 99.67}, "sites": [["K", "2a", 0.0976, 0, 0.4045], ["K", "2a", 0.1678, 0.5898, 0.2522], ["Sr", "2a", 0.432, 0.4666, 0.9724], ["V", "2a", 0.3382, 0.2579, 0.6934], ["B", "2a", 0.0209, 0.7773, 0.9065], ["B", "2a", 0.1222, 0.013, 0.072], ["B", "2a", 0.2787, 0.7741, 0.7425], ["B", "2a", 0.3393, 0.2239, 0.2], ["B", "2a", 0.4788, 0.7621, 0.5623], ["O", "2a", 0.0456, 0.6087, 0.9575], ["O", "2a", 0.0918, 0.7908, 0.7757], ["O", "2a", 0.127, 0.1644, 0.6251], ["O", "2a", 0.1469, 0.8724, 0.0102], ["O", "2a", 0.1945, 0.3242, 0.1137], ["O", "2a", 0.2724, 0.4427, 0.7303], ["O", "2a", 0.2886, 0.0559, 0.1678], ["O", "2a", 0.2921, 0.7818, 0.6051], ["O", "2a", 0.3454, 0.2511, 0.3463], ["O", "2a", 0.4509, 0.1742, 0.8426], ["O", "2a", 0.4542, 0.7552, 0.8373], ["O", "2a", 0.4737, 0.7583, 0.425]], "relaxed_in": "r²SCAN", "starting_structure": "a measured one from the Crystallography Open Database"}, "values": {"band_gap_eV": 5.69, "gap_type": "indirect, but nearly direct", "valence_top_at": "zone-boundary point k = (0.5, 0, −0.5)", "conduction_bottom_at": "Γ", "least_direct_gap_eV": 5.7, "least_direct_gap_at": "zone-boundary point k = (0.5, 0, −0.5)", "band_gap_with_spin_orbit_eV": 5.69}, "ground_state": {"method": "r²SCAN", "program": "dft", "energy_above_hull_meV_per_atom": 0, "band_gap_eV": 4.39, "magnetic_order": "none"}, "notes_on_the_results": {"notes": ["Spin–orbit coupling doesn't change the gap in r²SCAN on this structure, and so is taken not to change HSE06's."], "on_the_method": {"known_error": "In our tests on 35 oxides of early transition metals to which it gave over 4 eV, HSE06's gap was always wider than the measured one, mostly an edge of absorption, by 1.0 eV on average."}}, "run_times": {"this_property": ["HSE06 single point with band energies (42 atoms, 12 k-points, bands at 6 k-points): 64 s on 16 vCPUs (AMD EPYC).", "r²SCAN+SOC single point with band energies (42 atoms, 24 k-points, with a search for the band edges over many further k-points): 3.1 min on 16 vCPUs (AMD EPYC).", "Together these used 66 vCPU-minutes.", "Of these, the runs added for a study of the band edges with spin–orbit coupling (methods run: r²SCAN+SOC) used 49 vCPU-minutes.", "A calculation may also rest on runs that weren't added for it."]}}